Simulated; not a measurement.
{"formula": "CsDyMo2O8", "space_group": "P2/c", "property": "Bader charges", "method": {"name": "r²SCAN, with Bader's analysis of the density", "program": "our DFT code", "known_error": "In our tests on ten compounds of lanthanides with 4f in the core, our DFT code's charge on the lanthanide was 0.03 to 0.08 e higher than VASP's, and no other element's differed by more."}, "notes": ["Sites are numbered by element in the order of the structure's list, and are given only where an element's atoms differ by 0.05 e or more.", "A Bader charge is not an oxidation state: in a salt it's usually smaller, and in an alloy it also counts how the atoms share the space.", "Our own script averages the atoms' charges, and gives any maximum of the density on a bond between two like atoms of a non-metal or metalloid to those atoms.", "The remaining notes are on the crystal's structure and ground state.", "Dy is calculated as trivalent, with its 4f electrons held in the core, so their moment and levels are left out. Its PAW file is pslibrary's, regenerated with an added f projector that was set by agreement with VASP.", "The gap in r²SCAN is usually too narrow, but the 4f levels that are left out, above all Pr's and Tb's, can really lie inside a wide gap, and make the real one narrower still."], "structure": {"cell": {"a": 9.664, "b": 5.029, "c": 7.977, "beta": 93.07}, "sites": [["Cs", "2e", 0, 0.062, 0.25], ["Dy", "2f", 0.5, 0.9987, 0.25], ["Mo", "4g", 0.3066, 0.479, 0.4871], ["O", "4g", 0.1423, 0.3879, 0.9741], ["O", "4g", 0.3162, 0.2596, 0.3132], ["O", "4g", 0.3161, 0.2635, 0.6639], ["O", "4g", 0.4343, 0.2494, 0.9958]], "relaxed_in": "r²SCAN", "starting_structure": "a calculated one from the Materials Project"}, "values": {"mean_charges_e": {"Cs": 0.92, "Dy": 2.29, "Mo": 2.74, "O": -1.09}, "charges_of_unlike_sites_e": {"O1": -0.96, "O2": -1.1, "O3": -1.09, "O4": -1.2}, "mean_basin_volumes_Å3": {"Cs": 36.6, "Dy": 12.9, "Mo": 10.0, "O": 15.5}}, "ground_state": {"method": "r²SCAN", "program": "our DFT code", "energy_above_hull_meV_per_atom": 0, "magnetic_order_without_4f_moments": "none"}, "run_times": {"this_property": ["Our DFT code, r²SCAN single point with Bader charges (24 atoms, 96 k-points): 18 s on 16 vCPUs (AMD EPYC)."]}}